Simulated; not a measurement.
{"formula": "CrHfF6", "space_group": "I4/mmm", "property": "lattice thermal conductivity", "of": {"temperature_K": 300}, "method": {"name": "harmonic phonons by finite displacements in r²SCAN+U", "program": "Our DFT code for the forces and phonopy 4.13 for the interpolation, with our own scripts for the force constants and sums", "known_error": "In our tests of r²SCAN, 11 of 136 crystals with a measured structure had an imaginary mode, and in 7 crystals whose lowest mode was at 20i to 73i cm⁻¹, VASP's lay within 9 cm⁻¹ of it."}, "notes": ["Its magnetic state has less symmetry than its space group, as has any distortion that comes with it, which can split modes, and where it makes two kinds of one named point, the softer is listed.", "The values leave out spin–orbit coupling.", "The remaining notes are on the crystal's structure and ground state.", "In our tests on five chlorides and bromides, the gap in r²SCAN with a U was up to 1.5 eV too narrow. We have tested no fluoride, whose gap may be several eV too narrow.", "r²SCAN+U can choose the wrong magnetic order, or give one to a crystal that really has none."], "caution": "Some of these results are doubtful; see the notes after them.", "values": {"conductivity_W_per_m_K": null}, "structure": {"cell": {"a": 5.682, "c": 8.57}, "sites": [["Cr", "2a", 0, 0, 0], ["Hf", "2b", 0, 0, 0.5], ["F", "4e", 0, 0, 0.2693], ["F", "8h", 0.2495, 0.2495, 0]], "relaxed_in": "r²SCAN+U (U = 1 eV on Cr)", "starting_structure": "a calculated one, made by putting other elements into a structure from the Materials Project or the Crystallography Open Database and relaxing it with the learned potential PET-OMat"}, "ground_state": {"method": "r²SCAN+U", "program": "our DFT code", "energy_above_hull_meV_per_atom": 34, "magnetic_order": "antiferromagnetic"}, "notes_on_the_results": {"notes": ["No conductivity was calculated, since the Boltzmann equation needs every phonon to be real.", "There are imaginary modes at 4 of the 5 wavevectors that were calculated. The lowest calculated mode is 27i cm⁻¹ at Γ. It has 100% of its kinetic energy on F, and moves the atoms mostly perpendicular to c. F moves furthest. So the crystal would distort at 0 K, unless zero-point motion prevents it. Heat can make such a structure stable, which harmonic phonons can't show.", "The remaining notes are on the crystal's structure and ground state.", "The lowest calculated mixture of competing phases rests on the fitted energy of Cr, with which that metal's compounds are usually off by 0.1 eV for each of its atoms, and seldom by over 0.3. Alloys and other metal-rich compounds of Cr are left out in r²SCAN+U, and one of them might lower the mixture."]}, "run_times": {"this_property": ["Our DFT code, r²SCAN+U single point, 38 runs (spin-polarised): from 11 s (16 atoms, 108 k-points) to 57 s (32 atoms, 54 k-points) on 16 vCPUs (AMD EPYC), summing to 24 min.", "Our DFT code, PBEsol+U single point, 5 runs (16 atoms, spin-polarised): from 10 s (32 k-points, light settings) to 30 s (150 k-points) on 4 vCPUs (AMD EPYC), summing to 77 s.", "Our DFT code, PBEsol+U search for the lowest filling of the orbitals, 2 runs (16 atoms, 8 k-points, spin-polarised, light settings): 4 to 10 s each on 4 vCPUs (AMD EPYC).", "Our DFT code, PBEsol+U relaxation (16 atoms, 32 k-points, spin-polarised, 6 steps): 26 s on 4 vCPUs (AMD EPYC).", "Our DFT code, PBEsol+U single point with band energies, 2 runs (16 atoms, 150 k-points, spin-polarised): 11 s (bands at 25 k-points) and 19 s (bands at 59 k-points) on 16 vCPUs (AMD EPYC).", "Our DFT code, PBEsol+U DFPT permittivity and Born charges with their ground state (16 atoms, 72 k-points, further k-points of its own for the field's response, spin-polarised): 29 s on 16 vCPUs (AMD EPYC).", "phonopy, phonon spectrum and thermal properties from given force constants (8 atoms): 6 s on 4 vCPUs (AMD EPYC).", "phonopy, phonon density of states from given force constants (8 atoms): 4 s on 4 vCPUs (AMD EPYC).", "Together these used 6.8 vCPU-hours."]}}